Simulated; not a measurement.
{"formula": "LaAgZnF6", "space_group": "P4_2nm", "property": "electric field gradients and quadrupole couplings", "method": {"name": "r²SCAN", "program": "dft", "known_error": "In our tests on 74 crystals, 83 quadrupole couplings of various elements lay typically 10% from the measured ones, and within 25% four times in five, though small ones can be far off."}, "notes": ["The gradients are for atoms at rest. Vzz is the tensor's principal value of largest size. A coupling is the size of eQVzz/h, for the isotope's tabulated quadrupole moment Q (Stone, IAEA, INDC(NDS)-0833, 2021). A site's number counts its element's sites in the structure's order.", "The remaining notes are on the crystal's structure and ground state.", "r²SCAN puts Cu's and Ag's filled d levels too high, so such a compound's gap is typically 1 to 2 eV too narrow, and can close."], "caution": "Some of these results are doubtful; see the notes after them.", "values": {"sites": {"Ag": {"Vzz_1e21_V_per_m2": -3.84, "asymmetry": 0.54}, "La": {"Vzz_1e21_V_per_m2": 8.51, "asymmetry": 0.47, "Vzz_axis": "at right angles to c", "isotope": "139La", "quadrupole_coupling_size_MHz": 42.4, "highest_NQR_line_MHz": 8.87}, "Zn": {"Vzz_1e21_V_per_m2": 1.63, "asymmetry": 0.42, "isotope": "67Zn", "quadrupole_coupling_size_MHz": 4.8, "highest_NQR_line_MHz": 1.4}, "F1": {"Vzz_1e21_V_per_m2": 4.94, "asymmetry": 0.79}, "F2": {"Vzz_1e21_V_per_m2": 4.1, "asymmetry": 0.94}, "F3": {"Vzz_1e21_V_per_m2": 5.84, "asymmetry": 0.69}}}, "structure": {"cell": {"a": 5.246, "c": 10.471}, "sites": [["Ag", "2a", 0, 0, 0], ["La", "2a", 0, 0, 0.3271], ["Zn", "2a", 0, 0, 0.6643], ["F", "4c", 0.1789, 0.1789, 0.5143], ["F", "4c", 0.188, 0.188, 0.806], ["F", "4c", 0.2288, 0.2288, 0.1738]], "relaxed_in": "r²SCAN", "starting_structure": "a calculated one from the Alexandria database"}, "ground_state": {"method": "r²SCAN", "program": "dft", "energy_above_hull_meV_per_atom": 128, "magnetic_order": "none"}, "notes_on_the_results": {"notes": ["Where the asymmetry is near 1, Vzz's sign and axis say little."]}, "run_times": {"this_property": ["r²SCAN single point with electric field gradients (18 atoms, 128 k-points): 28 s on 4 vCPUs (AMD EPYC)."]}}